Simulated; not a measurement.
{"compound": "Fe(C11H5F6N3)(hfac)2", "formula": "C21H7F18FeN3O4", "g_per_mol": 763.1, "ligands_with_charges_guessed_from_their_bond_lengths": {"C11H5F6N3": "FC(F)(F)c1cc(C(F)(F)F)nc(-c2ccccn2)n1, bound by 2 N", "hfac": "FC(F)(F)C(=O)C=C([O-])C(F)(F)F, bound by 2 O"}, "crystal": "The start is a measured structure (at 298 K, Nigel G. R. Hearns et al., 2008, doi:10.1021/ic800749b; COD 4305816). As it's used here, it's in P2_1/c and is made of molecules, with 4 C21H7F18FeN3O4 in a primitive cell.", "method": "Plane-wave PAW DFT in VASP 6.6.1, at 520 eV, without spin–orbit coupling. rev-vdW-DF2 relaxed the crystal, with its cell and in its starting symmetry unless a mode at Γ proved clearly unstable, and the free molecule. r²SCAN-D4, r²SCAN+rVV10 and, in all but the dearest crystals, PBE0-D4 are single points on those structures. The compound is taken to stay this crystal and to evaporate whole: melting, other crystal forms, the loss of a ligand and decomposition weren't calculated, so a value doesn't show that it can be sublimed. Each molecule is in a cube that keeps it over 9 Å from its images, with a dipole correction. The crystal's k-mesh is 2×1×1 for its energies, in a primitive cell of 9.7×16.2×16.9 Å, and repeats over at least 10.5 Å for its relaxation. PBE0's exact exchange is cut off at 7 Å in both phases. No larger or smaller molecule was tried in the vapour. Its vibrations weren't calculated, so it has no vapour pressure, and the crystal's stability is untested.", "known_errors": ["In a check against measurements, rev-vdW-DF2 met our marks for enthalpies and temperatures, but missed our mark for changes between like compounds. They're mostly halides, carbonyls, cyclopentadienyls and β-diketonates, with no amide or alkoxide. Some vibrations, single points and gases' shapes were redone after its first scores.", "On 69 measured crystals the enthalpy's mean error was 13% in rev-vdW-DF2, 13% in r²SCAN-D4, 19% in r²SCAN+rVV10 and 11% in PBE0-D4, with biases of +8%, +3%, +17% and +3%. Part of that is the measurements', as two of one compound differ by 13% on average, in the 39 that have several. In rev-vdW-DF2 the change between 92 like pairs was off by 14 kJ/mol (81% of its mean size), with the right sign in 40 of the 53 changes of 10 kJ/mol or more.", "On 29, the kelvins at which a measured pressure is reached were off by 8%, 12%, 8% and 12%, in that order of methods, and the pressures by a mean 1.0, 1.6, 1.0 and 1.7 powers of ten. For the 16 metal-organics, hypothetical packings included, log10 of the calculated pressure over the measured one averaged +1.2, +1.9, +0.1 and +2.4, and 9 M(acac)3's entropies of sublimation were 12 to 20% too high, which r²SCAN+rVV10's high enthalpies offset.", "Hypothetical packings were off by 24% in 25 enthalpies and 15% in 6 temperatures, in rev-vdW-DF2. The worst temperature, ZrBr4's, was off by -44%.", "A second DFT program, our DFT code, repeated 44 early crystals' static energies on the same structures. It differed by a mean 1.5% in r²SCAN+rVV10, but was always lower in rev-vdW-DF2: by 4 to 7% for compounds with carbon, and by up to 18% for halides.", "In small crystals, 680 eV (six tested) or finer grids (five) moved the static energies by 0.6% at most. Another 3 Å on the least vacuum and the mesh's least repeat (eleven) moved them by up to 0.3%, or 2% in SbI3. A larger cell for the vibrations moved six crystals' entropies by up to 1.6%, and their lowest optical modes by up to 7%, but in 39 whose first cell had forces of over 0.04 eV/Å it moved the entropy by up to 6%, and in 17 of those a low mode by 10 to 58%. ", "For a random 30 early molecules of over 35 atoms, a longer search of the gas's shapes, from another seed, gained at most 0.6 kJ/mol (0.3% of the static energy). "], "spin": {"net_unpaired_electrons": "4", "about": "The lowest that was found in r²SCAN, for the molecule in its starting shape. It's held in both phases, with the crystal's molecules parallel.", "others_in_kJ_per_mol_above_it": {"2": 91, "0": 113}}, "sublimation": [{"change": "Fe(C11H5F6N3)(hfac)2, crystal → Fe(C11H5F6N3)(hfac)2, gas", "static_energy_kJ_per_mol": {"rev-vdW-DF2": 160.8, "r²SCAN-D4": 160.8, "r²SCAN+rVV10": 192.3, "PBE0-D4": 151.0, "range": "41.3 kJ/mol, 25% of their mean size"}, "enthalpy_at_298_K_kJ_per_mol_guessed_as_2RT_less": {"rev-vdW-DF2": 155.8, "r²SCAN-D4": 155.8, "r²SCAN+rVV10": 187.3, "PBE0-D4": 146.0, "range": "41.3 kJ/mol, 26% of their mean size"}}], "parts_of_the_first_static_energy_kJ_per_mol": {"parting_the_rigid_molecules_in_rev-vdW-DF2": 177.2, "their_relaxing_in_the_gas_in_rev-vdW-DF2": -16.4, "the_D4_term_of_r²SCAN-D4": 96.8, "the_D4_term_of_PBE0-D4": 156.1}, "in_rev-vdW-DF2": {"mean_bonds_Å": {"measured": {"Fe–O": 2.067, "Fe–N": 2.242}, "relaxed_crystal": {"Fe–O": 2.044, "Fe–N": 2.193}, "gas": {"Fe–O": 2.038, "Fe–N": 2.145}}, "crystal": {"density_g_per_cm3": 1.971, "short_contacts_between_molecules_Å": {"F···H": 2.19, "O···H": 2.4, "C···C": 3.33, "Fe···F": 4.32}, "space_group": "P2_1/c", "hall_symbol": "-P 2ybc", "cell_Å_and_degrees": [9.722, 16.174, 17.277, 90.0, 108.841, 90.0], "fractional_sites": "Fe 0.1490 0.6215 0.8455; F 0.4428 0.2402 0.7963; F 0.6049 0.3096 0.7581; F 0.6354 0.2924 0.8888; F 0.6829 0.5342 0.6014; F 0.6239 0.5546 0.7124; F 0.7699 0.4526 0.7077; F 0.8544 0.8098 0.5915; F 0.9422 0.8635 0.7144; F 0.0896 0.8277 0.6469; F 0.8653 0.8392 0.8707; F 0.9497 0.8152 0.0029; F 0.0359 0.9188 0.9503; F 0.5864 0.7609 0.9035; F 0.5039 0.8803 0.9299; F 0.5750 0.7859 0.0262; F 0.3113 0.6361 0.6929; F 0.2949 0.5307 0.6105; F 0.1102 0.5627 0.6514; O 0.9635 0.5648 0.7845; O 0.1043 0.7072 0.7584; O 0.0555 0.7062 0.9061; O 0.3446 0.6837 0.9024; N 0.4207 0.4025 0.8821; N 0.2009 0.5437 0.9515; N 0.2850 0.5213 0.8174; C 0.3003 0.4444 0.0902; C 0.1996 0.5072 0.0857; C 0.3518 0.4325 0.0246; C 0.8659 0.6643 0.6778; C 0.2408 0.8102 0.9316; C 0.3976 0.4329 0.7432; C 0.1539 0.5562 0.0155; C 0.3384 0.4687 0.8816; C 0.2978 0.4828 0.9557; C 0.4493 0.3850 0.8137; C 0.8670 0.5899 0.7189; C 0.9827 0.7194 0.7027; C 0.1022 0.7795 0.9235; C 0.3512 0.7595 0.9222; C 0.3161 0.5017 0.7489; C 0.5352 0.3064 0.8147; C 0.7364 0.5321 0.6844; C 0.9670 0.8048 0.6629; C 0.9888 0.8393 0.9372; C 0.5046 0.7974 0.9444; C 0.2579 0.5584 0.6754; H 0.3382 0.4046 0.1440; H 0.1553 0.5182 0.1353; H 0.4312 0.3846 0.0256; H 0.7726 0.6792 0.6249; H 0.2649 0.8749 0.9478; H 0.4199 0.4181 0.6870; H 0.0773 0.6071 0.0094"}, "gas": {"Fe(C11H5F6N3)(hfac)2": {"search": "The learned potential OrbMol-v2 relaxed 16 shaken starts, with any groups turned, and no other isomer tried. DFT relaxed the shape that it has in the crystal's start, and the potential's lowest. The first ended lower, by 0.9 kJ/mol.", "ligand_atoms_at_bonding_distance": "Fe has 2 N and 4 O", "dipole_D_in_r²SCAN": 7.21, "structure_Å": "Fe 0.466 0.305 0.320; F -4.165 4.645 -2.565; F -4.843 2.816 -3.581; F -5.372 3.170 -1.476; F 5.605 -0.072 -1.090; F 4.965 1.245 0.549; F 4.563 1.810 -1.535; F 3.069 -4.001 -1.460; F 1.383 -4.154 -0.057; F 1.012 -3.721 -2.179; F 2.782 -2.716 2.847; F 2.149 -1.465 4.541; F 1.163 -3.392 4.170; F -3.312 -2.240 0.331; F -3.117 -3.161 2.316; F -3.861 -1.101 2.129; F -0.935 -1.170 -2.802; F -0.778 0.302 -4.420; F 0.795 0.191 -2.895; O 2.301 0.835 -0.215; O 0.790 -1.467 -0.521; O 1.199 -0.532 2.089; O -1.389 -0.364 1.015; N -2.657 2.943 -0.758; N 0.120 2.118 1.366; N -0.857 1.381 -1.018; C -0.908 4.207 2.878; C 0.261 3.550 3.273; C -1.548 3.815 1.707; C 3.143 -1.297 -0.912; C -0.589 -2.074 2.496; C -2.455 1.693 -2.785; C 0.738 2.499 2.493; C -1.550 2.338 -0.328; C -0.992 2.769 0.965; C -3.117 2.604 -1.960; C 3.243 0.061 -0.594; C 1.918 -1.971 -0.836; C 0.708 -1.563 2.642; C -1.540 -1.424 1.700; C -1.311 1.109 -2.256; C -4.387 3.311 -2.397; C 4.609 0.757 -0.672; C 1.856 -3.473 -1.140; C 1.701 -2.300 3.561; C -2.967 -1.998 1.624; C -0.544 0.096 -3.092; H -1.314 5.022 3.479; H 0.792 3.835 4.181; H -2.457 4.299 1.351; H 4.035 -1.844 -1.204; H -0.868 -2.980 3.025; H -2.807 1.451 -3.785; H 1.624 1.924 2.771"}}}, "run_times": ["r²SCAN single point on a molecule, to choose its spin, in VASP, 3 runs (54 atoms): 183 to 396 s each on 16 vCPUs (AMD EPYC).", "rev-vdW-DF2 relaxation of a crystal and its cell in VASP (216 atoms): 9,413 s on 32 vCPUs (AMD EPYC).", "single points on a crystal, up to r²SCAN+rVV10, in VASP (216 atoms): 2,867 s on 32 vCPUs (Intel Xeon).", "single points on a crystal, up to PBE0, in VASP (216 atoms): 37,305 s on 32 vCPUs (AMD EPYC).", "rev-vdW-DF2 single point on a molecule in its crystal's shape, in VASP (54 atoms): 4,065 s on 16 vCPUs (Intel Xeon).", "a search of a molecule's shapes, with the learned potential OrbMol-v2 (54 atoms): 99 s on 8 vCPUs (AMD EPYC).", "rev-vdW-DF2 relaxation of a molecule in VASP, 2 runs (54 atoms): 6,718 to 7,703 s each on 16 vCPUs (AMD EPYC).", "single points on a molecule, up to r²SCAN+rVV10, in VASP (54 atoms): 5,589 s on 16 vCPUs (Intel Xeon).", "single points on a molecule, up to PBE0, in VASP (54 atoms): 13,399 s on 16 vCPUs (AMD EPYC)."]}